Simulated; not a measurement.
{"formula": "C16H24O6", "space_group": "P-1", "property": "refractive index and optical absorption", "method": {"name": "r²SCAN+rVV10 by independent particles, moved to HSE06's gap, without excitons, local fields, phonons or spin–orbit coupling", "program": "dft", "known_error": "In our tests on three crystals of molecules or rare-gas atoms the refractive index was 6 to 9% too high, partly because their relaxed cells are denser than the measured ones."}, "notes": ["Local fields, which are strong in a molecule or a molecular ion, would lower the index most along its bonds, and can halve the birefringence, though they hardly changed a carbonate's.", "The onsets rest on HSE06's gap, which is too narrow in such crystals, and leave out excitons, which lower a real edge and so take back much of that error, or reverse it. In our two tests, that gap lay 0.3 and 0.4 eV above the measured edge of absorption.", "Coordinates of k are in the reciprocal axes of the conventional cell.", "The remaining notes are on the crystal's structure and ground state.", "In a crystal of molecules, the gap in r²SCAN+rVV10 was typically 35 to 45% narrower than by G₀W₀ in our tests."], "structure": {"cell": {"a": 6.064, "b": 7.204, "c": 9.967, "alpha": 95.27, "beta": 102.37, "gamma": 116.08}, "sites": [["C", "2i", 0.0133, 0.1468, 0.1103], ["C", "2i", 0.1131, 0.3456, 0.6224], ["C", "2i", 0.15, 0.8919, 0.0188], ["C", "2i", 0.1828, 0.048, 0.1414], ["C", "2i", 0.2607, 0.2216, 0.6536], ["C", "2i", 0.2928, 0.7754, 0.0367], ["C", "2i", 0.416, 0.2963, 0.8067], ["C", "2i", 0.432, 0.2459, 0.5574], ["H", "2i", -0.0109, 0.329, 0.6904], ["H", "2i", -0.0059, 0.2915, 0.5133], ["H", "2i", 0.0787, 0.6593, 0.8149], ["H", "2i", 0.1234, 0.0534, 0.6366], ["H", "2i", 0.1505, 0.975, 0.2319], ["H", "2i", 0.2456, 0.5142, 0.6378], ["H", "2i", 0.2976, 0.2726, 0.8786], ["H", "2i", 0.3219, 0.2088, 0.4476], ["H", "2i", 0.3814, 0.176, 0.1783], ["H", "2i", 0.4138, 0.5915, 0.4188], ["H", "2i", 0.4465, 0.5357, 0.1696], ["H", "2i", 0.4814, 0.858, 0.4297], ["O", "2i", 0.0391, 0.281, 0.2207], ["O", "2i", 0.2782, 0.6429, 0.9416], ["O", "2i", 0.4431, 0.8214, 0.167]], "relaxed_in": "r²SCAN+rVV10", "starting_structure": "a measured one from the Crystallography Open Database"}, "values": {"refractive_index_at_long_wavelengths": 1.65, "electronic_permittivity": 2.73, "refractive_index_at_589_nm": 1.68, "refractive_index_at_589_nm_by_polarisation": {"at 56° from a": 1.53, "at 37° from b": 1.67, "at 48° from c": 1.82}, "birefringence_at_long_wavelengths": 0.251, "birefringence_at_589_nm": 0.29, "abbe_number": 32, "onset_of_direct_absorption_at_1_per_μm_eV": 4.57, "onset_above_band_gap_eV": 0.26, "onset_of_direct_absorption_at_10_per_μm_eV": 4.58, "direct_absorption_at_589_nm_per_μm": 0, "efficiency_of_an_ideal_solar_cell_0.5_μm_thick_by_direct_absorption_percent": 0.0}, "ground_state": {"method": "r²SCAN+rVV10", "program": "dft", "energy_above_hull_meV_per_atom": 135, "magnetic_order": "none"}, "notes_on_the_results": {"notes": ["Every transition is moved up by 0.90 eV, which makes the least direct gap 4.57 eV, as in HSE06. The band gap in HSE06 is 4.32 eV, and without phonons nothing is absorbed between the two.", "The transition across r²SCAN+rVV10's least direct gap, at a point near k = (0.28, 0.17, −0.27), is weak: its Kane energy 2|p|²/m is 0.72 eV, as a mean over polarisations. No transition at that point up to 3.0 eV higher has a mean Kane energy of 1 eV. But absorption is strong just above that gap, so the transition across the least direct gap doesn't describe the edge.", "Some polarisation reaches 1 per μm at 4.57 eV, and each has done so by 6.53 eV. But they don't all reach it at once until 6.79 eV.", "Up to 12 eV, the mean ε₂, smoothed by 0.1 eV, has peaks of 2.4 at 5.0 eV, 0.40 at 6.4 eV, 0.57 at 7.0 eV and 1.8 at 8.1 eV.", "The remaining notes are on the crystal's structure and ground state.", "Its volume ends 11% smaller than in the measured structure from which it began. The calculation leaves out thermal and zero-point expansion."]}, "run_times": {"this_property": ["HSE06 single point with band energies (46 atoms, 18 k-points, bands at 7 k-points): 33 s on 16 vCPUs (Intel Xeon).", "r²SCAN+rVV10 single point with independent-particle optics (46 atoms, 60 k-points, 162 bands, k·p interpolation between the k-points): 37 s on 16 vCPUs (AMD EPYC).", "r²SCAN+rVV10 single point with independent-particle optics (46 atoms, 60 k-points, 1 k-point for the optics, 66 empty bands): 19 s on 16 vCPUs (AMD EPYC).", "Together these used 24 vCPU-minutes."]}}